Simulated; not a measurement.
{"formula": "AgAlTeSe", "space_group": "I2_12_12_1", "property": "infrared spectrum", "method": {"name": "r²SCAN+rVV10, from the harmonic vibrations at Γ and the Born charges, with the response to a field in r²SCAN", "program": "dft", "known_error": "In our tests of r²SCAN on 200 measured infrared and Raman lines of 41 crystals, half of the frequencies were within 1.6% and nine in ten within 7%, soft ones worst, but no intensity was compared with a measurement."}, "notes": ["By symmetry, the optical modes are 4A, seen in Raman spectra alone; and 5B1 + 6B2 + 6B3, seen in both Raman and infrared spectra.", "Only a few kinds of bond are examined in naming a mode's motion, so it may also stretch others.", "The lines are at their harmonic, transverse frequencies. Stability away from Γ wasn't calculated. Intensities are areas, averaged over directions and for a mole of the formula as it's written. A relative one has the largest as 100, and is null where symmetry forbids the line. Brackets give the direction of the field that is absorbed. Only the main shares of the kinetic energy are given.", "The values leave out spin–orbit coupling.", "The remaining notes are on the crystal's structure and ground state.", "r²SCAN+rVV10 puts Cu's and Ag's filled d levels too high, so such a compound's gap is typically 0.6 to 1.1 eV too narrow, and can close.", "With spin–orbit coupling a gap in r²SCAN+rVV10 is usually too narrow, so it needn't be nearer the real one than the gap without."], "caution": "Some of these results are doubtful; see the notes after them.", "values": {"infrared_active_lines": 17, "strongest_line_cm-1": 336, "its_intensity_km_per_mol": 298, "total_intensity_km_per_mol": 958, "highest_polar_longitudinal_frequency_cm-1": 368, "lines": [{"frequency_cm-1": 20, "symmetry": "B2 (∥ b)", "relative_intensity": 0, "raman_active": true, "kinetic_energy": "Ag 62%, Te 24%"}, {"frequency_cm-1": 26, "symmetry": "B3 (∥ a)", "relative_intensity": 0, "raman_active": true, "kinetic_energy": "Ag 62%, Se 20%, Te 16%"}, {"frequency_cm-1": 55, "symmetry": "A", "relative_intensity": null, "raman_active": true, "kinetic_energy": "Ag 79%"}, {"frequency_cm-1": 58, "symmetry": "B1 (∥ c)", "relative_intensity": 0, "raman_active": true, "kinetic_energy": "Ag 44%, Te 31%"}, {"frequency_cm-1": 78, "symmetry": "B2 (∥ b)", "relative_intensity": 1, "raman_active": true, "kinetic_energy": "Te 53%, Ag 37%"}, {"frequency_cm-1": 88, "symmetry": "B3 (∥ a)", "relative_intensity": 3, "raman_active": true, "kinetic_energy": "Se 45%, Ag 40%, Al 16%"}, {"frequency_cm-1": 127, "symmetry": "B3 (∥ a)", "relative_intensity": 3, "raman_active": true, "kinetic_energy": "Ag 34%, Te 33%, Se 24%"}, {"frequency_cm-1": 134, "symmetry": "B1 (∥ c)", "relative_intensity": 1, "raman_active": true, "kinetic_energy": "Te 75%"}, {"frequency_cm-1": 135, "symmetry": "B2 (∥ b)", "relative_intensity": 5, "raman_active": true, "kinetic_energy": "Se 52%, Ag 28%"}, {"frequency_cm-1": 136, "symmetry": "A", "relative_intensity": null, "raman_active": true, "kinetic_energy": "Te 81%, Ag 17%"}, {"frequency_cm-1": 140, "symmetry": "B2 (∥ b)", "relative_intensity": 3, "raman_active": true, "kinetic_energy": "Te 58%, Ag 41%"}, {"frequency_cm-1": 142, "symmetry": "B1 (∥ c)", "relative_intensity": 8, "raman_active": true, "kinetic_energy": "Se 74%"}, {"frequency_cm-1": 145, "symmetry": "B3 (∥ a)", "relative_intensity": 3, "raman_active": true, "kinetic_energy": "Se 62%, Ag 32%"}, {"frequency_cm-1": 166, "symmetry": "A", "relative_intensity": null, "raman_active": true, "kinetic_energy": "Se 92%"}, {"frequency_cm-1": 183, "symmetry": "B1 (∥ c)", "relative_intensity": 0, "raman_active": true, "kinetic_energy": "Se 57%, Te 39%"}, {"frequency_cm-1": 309, "symmetry": "B2 (∥ b)", "relative_intensity": 50, "raman_active": true, "kinetic_energy": "Al 84%, Te 16%"}, {"frequency_cm-1": 312, "symmetry": "B1 (∥ c)", "relative_intensity": 99, "raman_active": true, "kinetic_energy": "Al 73%, Se 20%", "motion": "stretches Al–Se"}, {"frequency_cm-1": 324, "symmetry": "B3 (∥ a)", "relative_intensity": 1, "raman_active": true, "kinetic_energy": "Al 84%", "motion": "stretches Al–Se"}, {"frequency_cm-1": 336, "symmetry": "A", "relative_intensity": null, "raman_active": true, "kinetic_energy": "Al 93%", "motion": "stretches Al–Se"}, {"frequency_cm-1": 336, "symmetry": "B3 (∥ a)", "relative_intensity": 100, "raman_active": true, "kinetic_energy": "Al 83%", "motion": "stretches Al–Se"}, {"frequency_cm-1": 351, "symmetry": "B2 (∥ b)", "relative_intensity": 45, "raman_active": true, "kinetic_energy": "Al 87%", "motion": "stretches Al–Se"}]}, "structure": {"cell": {"a": 6.078, "b": 6.281, "c": 11.382}, "sites": [["Ag", "4c", 0, 0.25, 0.1107], ["Al", "4c", 0, 0.25, 0.6164], ["Te", "4a", 0.7328, 0, 0.25], ["Se", "4b", 0.25, 0.9593, 0]], "relaxed_in": "r²SCAN+rVV10", "starting_structure": "a calculated one, made by putting other elements into a structure from the Materials Project or the Crystallography Open Database and relaxing it with the learned potential PET-OMat"}, "ground_state": {"method": "r²SCAN+rVV10", "program": "dft", "energy_above_hull_meV_per_atom": 27, "magnetic_order": "none"}, "notes_on_the_results": {"notes": ["The second strongest line, at 312 cm⁻¹, is 99% as strong as the strongest, so a small error could make them change places.", "The Born charges, as means over directions and each element's atoms, are 1.12 for Ag, 2.52 for Al, −1.60 for Te and −2.04 for Se. A line's dipole needn't follow from the mean Born charges, since their principal values run from −2.28 to −1.14 for Te and from −2.80 to −1.35 for Se."]}, "run_times": {"this_property": ["r²SCAN+rVV10 finite-difference Γ-point phonons with their ground state (8 atoms, 72 k-points): 41 s on 16 vCPUs (AMD EPYC).", "r²SCAN DFPT permittivity and Born charges with their ground state (8 atoms, 72 k-points, further k-points of its own for the field's response): 24 s on 16 vCPUs (AMD EPYC).", "Together these used 17 vCPU-minutes."]}}